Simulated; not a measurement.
{"material": "amorphous B₀.₅Be₀.₅O₀.₉₁N₀.₂₃ on 4H-SiC", "family": "amorphous insulators on GaN and silicon carbide", "design": {"channel": "4H-SiC", "host": "B", "guest": "Be", "share": 0.5, "nitrogen": 0.2}, "what": "one periodic stack of amorphous B₀.₅Be₀.₅O₀.₉₁N₀.₂₃ and 4H-SiC(0001), with two interfaces", "formula": "Be32B32C120H24N16O68Si120", "method": "Quenched from the melt with the learned potential PET-MAD, and partly relaxed in r²SCAN with the channel's inner planes held. The barriers use this stack's line-up, HSE06 edges for the channel, and dielectric-dependent PBE0 edges for the vibrating glass. The channel is two mirrored halves, whose backs are capped with hydrogen and face each other across a gap.", "check_against_measurements": {"summary": "Barriers for holes were compared with 18 photoemission values from three groups, mostly of simple oxides on GaN. A change of insulator within one group's values was 0.63 eV off, against 1.03 eV for predicting no change, but among the metal oxides alone it was hardly better than predicting no change. Barriers for electrons failed the same check (1.6 eV off, no better than no change), and oxynitrides, the interface's own dipole and the other properties are unchecked.", "properties": {"barrier for holes": {"bar": "missed, with an error in a change of 0.63 eV, where 0.5 was allowed and predicting no change gives 1.03", "least_change_taken_as_resolved": "0.65 eV"}}, "failed": {"barrier for electrons": "an error in a change of 1.63 eV, against a bar of 0.50 and 1.60 for predicting no change"}}, "known_limit": "Against 12 measured cases on GaN and SiC, ten of this method's conduction edges were within about 0.8 eV, as often high as low. MgO's was about 3 eV too low, and that of an oxide of Al and Ti 1.5 eV too high. So a change in the barrier for electrons between insulators was no better than predicting none.", "caveats": ["By our own rule, a cell is partly crystallised if its cations' strongest Bragg peak is over half a perfect crystal's. Glassy ones have 0.15 to 0.4 of it, and some lie between.", "The hybrid's gaps of these glasses can miss those of real films by about 2 eV either way. Silica's is 9.9 eV against a measured 8.9 (Afanas'ev and Stesmans, 2000), and MgO's barriers on GaN are 2.3 eV for holes and 0.1 for electrons, against a measured 1.2 and 2.8 (Supardan and colleagues, 2019)."], "quench_ps": 14.4, "partly_crystallised": false, "strongest_bragg_peak_of_the_cations": 0.157, "barriers_ev": {"electrons": 2.49, "holes": 2.001}, "r2scan_gap_at_one_k_point_ev": 2.406, "largest_force_left_ev_angstrom": 0.052, "structure_from_learned_potential": {"lattice_angstrom": [[9.228, 5.328, 0.0], [-9.228, 5.328, 0.0], [0.0, 0.0, 45.161]], "sites_fractional": [["Si", 0.9982, 0.4984, 0.605], ["Si", 0.1646, 0.8328, 0.6044], ["Si", 0.0069, 0.0072, 0.6071], ["Si", 0.1691, 0.3345, 0.6053], ["Si", 0.328, 0.6636, 0.6077], ["Si", 0.3309, 0.1645, 0.6081], ["Si", 0.5006, 0.4985, 0.6065], ["Si", 0.6711, 0.8378, 0.6085], ["Si", 0.4994, 0.0049, 0.608], ["Si", 0.6673, 0.3392, 0.606], ["Si", 0.8437, 0.6741, 0.6074], ["Si", 0.8317, 0.1651, 0.6071], ["C", 0.1649, 0.665, 0.592], ["C", 0.3336, 0.9997, 0.5931], ["C", 0.1705, 0.1702, 0.5922], ["C", 0.3351, 0.5017, 0.5927], ["C", 0.4995, 0.8341, 0.5953], ["C", 0.4987, 0.3306, 0.5927], ["C", 0.6714, 0.6695, 0.5946], ["C", 0.8358, 0.0015, 0.5931], ["C", 0.6677, 0.1703, 0.5933], ["C", 0.8351, 0.5039, 0.5924], ["C", 0.0016, 0.8387, 0.5919], ["C", 0.9996, 0.3317, 0.5928], ["Si", 0.1665, 0.6662, 0.5506], ["Si", 0.3338, 0.0004, 0.5512], ["Si", 0.1675, 0.1673, 0.5508], ["Si", 0.3337, 0.5004, 0.551], ["Si", 0.4998, 0.8333, 0.5521], ["Si", 0.4992, 0.3322, 0.5511], ["Si", 0.668, 0.6677, 0.5518], ["Si", 0.8337, 1.0, 0.5514], ["Si", 0.6667, 0.1672, 0.5513], ["Si", 0.8335, 0.501, 0.5507], ["Si", 0.9996, 0.8343, 0.5506], ["Si", 0.9995, 0.3325, 0.5508], ["C", 0.1667, 0.5, 0.5372], ["C", 0.3333, 0.8333, 0.5372], ["C", 0.1667, 1.0, 0.5372], ["C", 0.3333, 0.3333, 0.5372], ["C", 0.5, 0.6667, 0.5372], ["C", 0.5, 0.1667, 0.5372], ["C", 0.6667, 0.5, 0.5372], ["C", 0.8333, 0.8333, 0.5372], ["C", 0.6667, 1.0, 0.5372], ["C", 0.8333, 0.3333, 0.5372], ["C", 0.0, 0.6667, 0.5372], ["C", 0.0, 0.1667, 0.5372], ["Si", 0.1667, 0.5, 0.4953], ["Si", 0.3333, 0.8333, 0.4953], ["Si", 0.1667, 1.0, 0.4953], ["Si", 0.3333, 0.3333, 0.4953], ["Si", 0.5, 0.6667, 0.4953], ["Si", 0.5, 0.1667, 0.4953], ["Si", 0.6667, 0.5, 0.4953], ["Si", 0.8333, 0.8333, 0.4953], ["Si", 0.6667, 1.0, 0.4953], ["Si", 0.8333, 0.3333, 0.4953], ["Si", 0.0, 0.6667, 0.4953], ["Si", 0.0, 0.1667, 0.4953], ["C", 0.1667, 0.6667, 0.4813], ["C", 0.3333, 0.0, 0.4813], ["C", 0.1667, 0.1667, 0.4813], ["C", 0.3333, 0.5, 0.4813], ["C", 0.5, 0.8333, 0.4813], ["C", 0.5, 0.3333, 0.4813], ["C", 0.6667, 0.6667, 0.4813], ["C", 0.8333, 0.0, 0.4813], ["C", 0.6667, 0.1667, 0.4813], ["C", 0.8333, 0.5, 0.4813], ["C", 0.0, 0.8333, 0.4813], ["C", 0.0, 0.3333, 0.4813], ["Si", 0.1667, 0.6667, 0.4395], ["Si", 0.3333, 0.0, 0.4395], ["Si", 0.1667, 0.1667, 0.4395], ["Si", 0.3333, 0.5, 0.4395], ["Si", 0.5, 0.8333, 0.4395], ["Si", 0.5, 0.3333, 0.4395], ["Si", 0.6667, 0.6667, 0.4395], ["Si", 0.8333, 0.0, 0.4395], ["Si", 0.6667, 0.1667, 0.4395], ["Si", 0.8333, 0.5, 0.4395], ["Si", 0.0, 0.8333, 0.4395], ["Si", 0.0, 0.3333, 0.4395], ["C", 1.0, 0.5, 0.4257], ["C", 0.1667, 0.8333, 0.4257], ["C", 0.0, 0.0, 0.4257], ["C", 0.1667, 0.3333, 0.4257], ["C", 0.3333, 0.6667, 0.4257], ["C", 0.3333, 0.1667, 0.4257], ["C", 0.5, 0.5, 0.4257], ["C", 0.6667, 0.8333, 0.4257], ["C", 0.5, 1.0, 0.4257], ["C", 0.6667, 0.3333, 0.4257], ["C", 0.8333, 0.6667, 0.4257], ["C", 0.8333, 0.1667, 0.4257], ["Si", 1.0, 0.5, 0.3838], ["Si", 0.1667, 0.8333, 0.3838], ["Si", 0.0, 0.0, 0.3838], ["Si", 0.1667, 0.3333, 0.3838], ["Si", 0.3333, 0.6667, 0.3838], ["Si", 0.3333, 0.1667, 0.3838], ["Si", 0.5, 0.5, 0.3838], ["Si", 0.6667, 0.8333, 0.3838], ["Si", 0.5, 1.0, 0.3838], ["Si", 0.6667, 0.3333, 0.3838], ["Si", 0.8333, 0.6667, 0.3838], ["Si", 0.8333, 0.1667, 0.3838], ["C", 0.1667, 0.6667, 0.3698], ["C", 0.3333, 0.0, 0.3698], ["C", 0.1667, 0.1667, 0.3698], ["C", 0.3333, 0.5, 0.3698], ["C", 0.5, 0.8333, 0.3698], ["C", 0.5, 0.3333, 0.3698], ["C", 0.6667, 0.6667, 0.3698], ["C", 0.8333, 0.0, 0.3698], ["C", 0.6667, 0.1667, 0.3698], ["C", 0.8333, 0.5, 0.3698], ["C", 0.0, 0.8333, 0.3698], ["C", 0.0, 0.3333, 0.3698], ["H", 0.1667, 0.6667, 0.3461], ["H", 0.3333, 0.0, 0.3461], ["H", 0.1667, 0.1667, 0.3461], ["H", 0.3333, 0.5, 0.3461], ["H", 0.5, 0.8333, 0.3461], ["H", 0.5, 0.3333, 0.3461], ["H", 0.6667, 0.6667, 0.3461], ["H", 0.8333, 0.0, 0.3461], ["H", 0.6667, 0.1667, 0.3461], ["H", 0.8333, 0.5, 0.3461], ["H", 0.0, 0.8333, 0.3461], ["H", 0.0, 0.3333, 0.3461], ["Si", 0.0062, 0.5052, 0.0009], ["Si", 0.1656, 0.8412, 0.0016], ["Si", 0.0009, 0.0013, 0.9984], ["Si", 0.1683, 0.3301, 0.0002], ["Si", 0.3275, 0.6666, 0.0014], ["Si", 0.3314, 0.1717, 0.0012], ["Si", 0.5014, 0.5038, 0.0012], ["Si", 0.6594, 0.8308, 0.0013], ["Si", 0.4942, 0.9974, 0.0019], ["Si", 0.6679, 0.3321, 0.0002], ["Si", 0.829, 0.6709, 0.9984], ["Si", 0.827, 0.169, 0.9989], ["C", 0.1667, 0.6722, 0.0151], ["C", 0.3342, 0.0064, 0.0148], ["C", 0.1646, 0.1663, 0.015], ["C", 0.3317, 0.501, 0.0138], ["C", 0.4949, 0.8319, 0.015], ["C", 0.5022, 0.3366, 0.0137], ["C", 0.6654, 0.6686, 0.0148], ["C", 0.8311, 0.0019, 0.0116], ["C", 0.6626, 0.1645, 0.0147], ["C", 0.835, 0.5029, 0.0122], ["C", 0.9961, 0.8341, 0.0143], ["C", 0.9999, 0.3329, 0.0125], ["Si", 0.1665, 0.6677, 0.0564], ["Si", 0.3335, 0.0015, 0.0564], ["Si", 0.1659, 0.166, 0.0562], ["Si", 0.333, 0.5001, 0.0559], ["Si", 0.499, 0.8328, 0.0565], ["Si", 0.5006, 0.3339, 0.0558], ["Si", 0.667, 0.6672, 0.0561], ["Si", 0.8335, 0.0006, 0.0549], ["Si", 0.666, 0.1662, 0.0561], ["Si", 0.8339, 0.5012, 0.0551], ["Si", 0.9988, 0.8332, 0.0556], ["Si", 0.9998, 0.3327, 0.0553], ["C", 0.1667, 0.5, 0.0696], ["C", 0.3333, 0.8333, 0.0696], ["C", 0.1667, 1.0, 0.0696], ["C", 0.3333, 0.3333, 0.0696], ["C", 0.5, 0.6667, 0.0696], ["C", 0.5, 0.1667, 0.0696], ["C", 0.6667, 0.5, 0.0696], ["C", 0.8333, 0.8333, 0.0696], ["C", 0.6667, 1.0, 0.0696], ["C", 0.8333, 0.3333, 0.0696], ["C", 0.0, 0.6667, 0.0696], ["C", 0.0, 0.1667, 0.0696], ["Si", 0.1667, 0.5, 0.1115], ["Si", 0.3333, 0.8333, 0.1115], ["Si", 0.1667, 1.0, 0.1115], ["Si", 0.3333, 0.3333, 0.1115], ["Si", 0.5, 0.6667, 0.1115], ["Si", 0.5, 0.1667, 0.1115], ["Si", 0.6667, 0.5, 0.1115], ["Si", 0.8333, 0.8333, 0.1115], ["Si", 0.6667, 1.0, 0.1115], ["Si", 0.8333, 0.3333, 0.1115], ["Si", 0.0, 0.6667, 0.1115], ["Si", 0.0, 0.1667, 0.1115], ["C", 0.1667, 0.6667, 0.1255], ["C", 0.3333, 0.0, 0.1255], ["C", 0.1667, 0.1667, 0.1255], ["C", 0.3333, 0.5, 0.1255], ["C", 0.5, 0.8333, 0.1255], ["C", 0.5, 0.3333, 0.1255], ["C", 0.6667, 0.6667, 0.1255], ["C", 0.8333, 0.0, 0.1255], ["C", 0.6667, 0.1667, 0.1255], ["C", 0.8333, 0.5, 0.1255], ["C", 0.0, 0.8333, 0.1255], ["C", 0.0, 0.3333, 0.1255], ["Si", 0.1667, 0.6667, 0.1673], ["Si", 0.3333, 0.0, 0.1673], ["Si", 0.1667, 0.1667, 0.1673], ["Si", 0.3333, 0.5, 0.1673], ["Si", 0.5, 0.8333, 0.1673], ["Si", 0.5, 0.3333, 0.1673], ["Si", 0.6667, 0.6667, 0.1673], ["Si", 0.8333, 0.0, 0.1673], ["Si", 0.6667, 0.1667, 0.1673], ["Si", 0.8333, 0.5, 0.1673], ["Si", 0.0, 0.8333, 0.1673], ["Si", 0.0, 0.3333, 0.1673], ["C", 1.0, 0.5, 0.1811], ["C", 0.1667, 0.8333, 0.1811], ["C", 0.0, 0.0, 0.1811], ["C", 0.1667, 0.3333, 0.1811], ["C", 0.3333, 0.6667, 0.1811], ["C", 0.3333, 0.1667, 0.1811], ["C", 0.5, 0.5, 0.1811], ["C", 0.6667, 0.8333, 0.1811], ["C", 0.5, 1.0, 0.1811], ["C", 0.6667, 0.3333, 0.1811], ["C", 0.8333, 0.6667, 0.1811], ["C", 0.8333, 0.1667, 0.1811], ["Si", 1.0, 0.5, 0.223], ["Si", 0.1667, 0.8333, 0.223], ["Si", 0.0, 0.0, 0.223], ["Si", 0.1667, 0.3333, 0.223], ["Si", 0.3333, 0.6667, 0.223], ["Si", 0.3333, 0.1667, 0.223], ["Si", 0.5, 0.5, 0.223], ["Si", 0.6667, 0.8333, 0.223], ["Si", 0.5, 1.0, 0.223], ["Si", 0.6667, 0.3333, 0.223], ["Si", 0.8333, 0.6667, 0.223], ["Si", 0.8333, 0.1667, 0.223], ["C", 0.1667, 0.6667, 0.237], ["C", 0.3333, 0.0, 0.237], ["C", 0.1667, 0.1667, 0.237], ["C", 0.3333, 0.5, 0.237], ["C", 0.5, 0.8333, 0.237], ["C", 0.5, 0.3333, 0.237], ["C", 0.6667, 0.6667, 0.237], ["C", 0.8333, 0.0, 0.237], ["C", 0.6667, 0.1667, 0.237], ["C", 0.8333, 0.5, 0.237], ["C", 0.0, 0.8333, 0.237], ["C", 0.0, 0.3333, 0.237], ["H", 0.1667, 0.6667, 0.2607], ["H", 0.3333, 0.0, 0.2607], ["H", 0.1667, 0.1667, 0.2607], ["H", 0.3333, 0.5, 0.2607], ["H", 0.5, 0.8333, 0.2607], ["H", 0.5, 0.3333, 0.2607], ["H", 0.6667, 0.6667, 0.2607], ["H", 0.8333, 0.0, 0.2607], ["H", 0.6667, 0.1667, 0.2607], ["H", 0.8333, 0.5, 0.2607], ["H", 0.0, 0.8333, 0.2607], ["H", 0.0, 0.3333, 0.2607], ["N", 0.8099, 0.685, 0.9612], ["Be", 0.243, 0.7882, 0.8942], ["B", 0.7112, 0.632, 0.8376], ["O", 0.6234, 0.8102, 0.9653], ["B", 0.3216, 0.0538, 0.897], ["O", 0.2778, 0.3045, 0.7342], ["O", 0.1888, 0.2238, 0.6836], ["Be", 0.3958, 0.0923, 0.6702], ["N", 0.1817, 0.4585, 0.6881], ["O", 0.5454, 0.0661, 0.7373], ["O", 0.0448, 0.5192, 0.9649], ["Be", 0.9782, 0.5765, 0.7018], ["B", 0.6605, 0.288, 0.7653], ["O", 0.794, 0.859, 0.7601], ["O", 0.9557, 0.5151, 0.8428], ["O", 0.7086, 0.3259, 0.8365], ["O", 0.2952, 0.7516, 0.6944], ["O", 0.2634, 0.1621, 0.786], ["B", 0.5969, 0.7656, 0.6663], ["N", 0.2472, 0.8893, 0.793], ["B", 0.7162, 0.9528, 0.9102], ["Be", 0.5307, 0.8397, 0.7982], ["O", 0.5908, 0.1055, 0.8745], ["O", 0.8264, 0.1211, 0.8129], ["O", 0.0937, 0.8189, 0.7456], ["O", 0.3688, 0.8079, 0.8738], ["B", 0.0959, 0.5483, 0.833], ["B", 0.7644, 0.7697, 0.7367], ["N", 0.338, 0.9548, 0.9119], ["O", 0.3067, 0.6654, 0.9638], ["Be", 0.704, 0.743, 0.9443], ["Be", 0.5432, 0.7195, 0.7529], ["N", 0.1762, 0.8668, 0.9644], ["N", 0.0549, 0.7399, 0.688], ["Be", 0.5646, 0.5825, 0.7022], ["O", 0.0725, 0.7063, 0.8835], ["O", 0.6756, 0.315, 0.9643], ["B", 0.9573, 0.8387, 0.8137], ["Be", 0.5852, 0.4353, 0.6596], ["B", 0.963, 0.1686, 0.8254], ["O", 0.2894, 0.6352, 0.6429], ["Be", 0.8344, 0.4275, 0.6583], ["Be", 0.6561, 0.0575, 0.6581], ["B", 0.9287, 0.1082, 0.8821], ["B", 0.9022, 0.6944, 0.9381], ["O", 0.185, 0.0963, 0.8355], ["O", 0.6233, 0.6547, 0.7345], ["B", 0.3153, 0.1298, 0.848], ["O", 0.3305, 0.1952, 0.9647], ["O", 0.759, 0.2546, 0.7798], ["B", 0.1714, 0.6084, 0.951], ["B", 0.0771, 0.9086, 0.9525], ["N", 0.7954, 0.0821, 0.8944], ["Be", 0.951, 0.6607, 0.857], ["O", 0.4861, 0.8204, 0.7468], ["Be", 0.1902, 0.3792, 0.806], ["B", 0.14, 0.1054, 0.8048], ["Be", 0.8665, 0.3834, 0.7267], ["O", 0.8684, 0.8031, 0.7156], ["O", 0.8145, 0.147, 0.6436], ["O", 0.4295, 0.1484, 0.8314], ["B", 0.4929, 0.4838, 0.9355], ["Be", 0.7291, 0.7843, 0.7887], ["O", 0.2893, 0.9696, 0.6899], ["O", 0.8821, 0.6826, 0.6442], ["N", 0.025, 0.0335, 0.6451], ["O", 0.5698, 0.9046, 0.9161], ["O", 0.1222, 0.4462, 0.824], ["B", 0.5484, 0.9601, 0.753], ["O", 0.0815, 0.2085, 0.8045], ["Be", 0.8656, 0.0071, 0.6585], ["Be", 0.3305, 0.9417, 0.9478], ["O", 0.4747, 0.9686, 0.965], ["Be", 0.9502, 0.9648, 0.9258], ["B", 0.0347, 0.6328, 0.9092], ["B", 0.021, 0.7487, 0.6572], ["B", 0.7358, 0.1861, 0.8909], ["B", 0.7296, 0.2408, 0.948], ["O", 0.6639, 0.0755, 0.6929], ["O", 0.9184, 0.2697, 0.7206], ["O", 0.3375, 0.4352, 0.79], ["B", 0.1915, 0.1949, 0.7166], ["O", 0.5099, 0.029, 0.6443], ["O", 0.871, 0.0299, 0.6924], ["N", 0.2059, 0.7014, 0.8321], ["N", 0.7852, 0.6332, 0.8635], ["O", 0.0021, 0.8335, 0.9254], ["O", 0.8047, 0.7499, 0.8144], ["O", 0.0228, 0.5239, 0.7286], ["B", 0.743, 0.1335, 0.7917], ["N", 0.0211, 0.9983, 0.9611], ["O", 0.7159, 0.3624, 0.7392], ["O", 0.9073, 0.5816, 0.9242], ["O", 0.0174, 0.0667, 0.8981], ["N", 0.3094, 0.1501, 0.6458], ["O", 0.6816, 0.3703, 0.6427], ["N", 0.6928, 0.865, 0.6468], ["B", 0.5712, 0.1081, 0.7079], ["B", 0.1696, 0.1169, 0.6558], ["O", 0.0968, 0.0582, 0.7238], ["B", 0.8309, 0.3771, 0.8517], ["O", 0.7003, 0.2264, 0.9194], ["O", 0.1971, 0.3257, 0.964], ["O", 0.5342, 0.2591, 0.777], ["B", 0.1838, 0.3456, 0.6728], ["Be", 0.1427, 0.502, 0.6548], ["O", 0.0141, 0.9629, 0.7993], ["Be", 0.4069, 0.1647, 0.796], ["O", 0.9892, 0.483, 0.6423], ["Be", 0.8275, 0.1355, 0.7031], ["N", 0.5047, 0.6745, 0.6853], ["O", 0.8032, 0.1791, 0.9628], ["O", 0.533, 0.1998, 0.6953], ["B", 0.1694, 0.7958, 0.8166], ["O", 0.8467, 0.3192, 0.8769], ["Be", 0.6897, 0.5955, 0.8909], ["O", 0.1619, 0.3476, 0.6421], ["Be", 0.3338, 0.6423, 0.6827], ["O", 0.1619, 0.643, 0.9215], ["O", 0.503, 0.4871, 0.6416], ["Be", 0.123, 0.1245, 0.8691], ["O", 0.8288, 0.4391, 0.6914], ["O", 0.6015, 0.5853, 0.9176], ["O", 0.3701, 0.3633, 0.9264], ["N", 0.9981, 0.1634, 0.8547], ["Be", 0.5795, 0.1903, 0.8479], ["O", 0.0324, 0.78, 0.8278], ["Be", 0.9468, 0.9772, 0.7117], ["Be", 0.4803, 0.5534, 0.804], ["O", 0.5596, 0.7116, 0.7883], ["O", 0.6214, 0.9967, 0.7818], ["O", 0.5068, 0.5133, 0.9652], ["B", 0.1727, 0.8584, 0.7681], ["B", 0.2922, 0.2887, 0.9517], ["Be", 0.3054, 0.3046, 0.7674], ["Be", 0.0187, 0.8089, 0.7165], ["Be", 0.4883, 0.9567, 0.8919], ["B", 0.3547, 0.7776, 0.8439], ["O", 0.5729, 0.554, 0.8294], ["O", 0.5985, 0.4672, 0.6927], ["O", 0.1431, 0.8162, 0.6401], ["O", 0.7774, 0.8735, 0.9209], ["B", 0.2271, 0.8244, 0.6903], ["N", 0.2992, 0.1388, 0.8793], ["Be", 0.6554, 0.3709, 0.706], ["Be", 0.0676, 0.418, 0.715], ["Be", 0.54, 0.8791, 0.9495], ["O", 0.4743, 0.8331, 0.8278]]}, "structure_after_r2scan": {"lattice_angstrom": [[9.228, 5.328, 0.0], [-9.228, 5.328, 0.0], [0.0, 0.0, 45.161]], "sites_fractional": [["Si", 0.9973, 0.4965, 0.6055], ["Si", 0.1645, 0.8309, 0.6044], ["Si", 0.0065, 0.0043, 0.6064], ["Si", 0.1688, 0.3327, 0.6053], ["Si", 0.3262, 0.6608, 0.608], ["Si", 0.3307, 0.1616, 0.6074], ["Si", 0.4994, 0.4962, 0.6066], ["Si", 0.6678, 0.8361, 0.6083], ["Si", 0.4985, 0.0028, 0.6073], ["Si", 0.6669, 0.3377, 0.6062], ["Si", 0.8439, 0.672, 0.6078], ["Si", 0.8322, 0.1639, 0.6067], ["C", 0.164, 0.6633, 0.5922], ["C", 0.333, 0.9976, 0.5926], ["C", 0.17, 0.1688, 0.5918], ["C", 0.3346, 0.5003, 0.5927], ["C", 0.4973, 0.8318, 0.5949], ["C", 0.4985, 0.3293, 0.5926], ["C", 0.6708, 0.6682, 0.5952], ["C", 0.8346, 0.9992, 0.593], ["C", 0.6678, 0.1693, 0.5933], ["C", 0.8346, 0.5021, 0.5926], ["C", 0.0013, 0.8362, 0.5918], ["C", 0.9997, 0.3308, 0.5929], ["Si", 0.1663, 0.6658, 0.5508], ["Si", 0.3336, 0.9998, 0.551], ["Si", 0.1677, 0.1673, 0.5507], ["Si", 0.3337, 0.5001, 0.5511], ["Si", 0.499, 0.8326, 0.552], ["Si", 0.4992, 0.3318, 0.5511], ["Si", 0.6681, 0.6675, 0.552], ["Si", 0.8335, 0.9995, 0.5513], ["Si", 0.6667, 0.1672, 0.5513], ["Si", 0.8336, 0.5008, 0.5509], ["Si", 0.9995, 0.8338, 0.5506], ["Si", 0.9996, 0.3324, 0.5509], ["C", 0.1667, 0.5, 0.5372], ["C", 0.3333, 0.8333, 0.5372], ["C", 0.1667, 1.0, 0.5372], ["C", 0.3333, 0.3333, 0.5372], ["C", 0.5, 0.6667, 0.5372], ["C", 0.5, 0.1667, 0.5372], ["C", 0.6667, 0.5, 0.5372], ["C", 0.8333, 0.8333, 0.5372], ["C", 0.6667, 1.0, 0.5372], ["C", 0.8333, 0.3333, 0.5372], ["C", 0.0, 0.6667, 0.5372], ["C", 0.0, 0.1667, 0.5372], ["Si", 0.1667, 0.5, 0.4953], ["Si", 0.3333, 0.8333, 0.4953], ["Si", 0.1667, 1.0, 0.4953], ["Si", 0.3333, 0.3333, 0.4953], ["Si", 0.5, 0.6667, 0.4953], ["Si", 0.5, 0.1667, 0.4953], ["Si", 0.6667, 0.5, 0.4953], ["Si", 0.8333, 0.8333, 0.4953], ["Si", 0.6667, 1.0, 0.4953], ["Si", 0.8333, 0.3333, 0.4953], ["Si", 0.0, 0.6667, 0.4953], ["Si", 0.0, 0.1667, 0.4953], ["C", 0.1667, 0.6667, 0.4813], ["C", 0.3333, 0.0, 0.4813], ["C", 0.1667, 0.1667, 0.4813], ["C", 0.3333, 0.5, 0.4813], ["C", 0.5, 0.8333, 0.4813], ["C", 0.5, 0.3333, 0.4813], ["C", 0.6667, 0.6667, 0.4813], ["C", 0.8333, 0.0, 0.4813], ["C", 0.6667, 0.1667, 0.4813], ["C", 0.8333, 0.5, 0.4813], ["C", 0.0, 0.8333, 0.4813], ["C", 0.0, 0.3333, 0.4813], ["Si", 0.1667, 0.6667, 0.4395], ["Si", 0.3333, 0.0, 0.4395], ["Si", 0.1667, 0.1667, 0.4395], ["Si", 0.3333, 0.5, 0.4395], ["Si", 0.5, 0.8333, 0.4395], ["Si", 0.5, 0.3333, 0.4395], ["Si", 0.6667, 0.6667, 0.4395], ["Si", 0.8333, 0.0, 0.4395], ["Si", 0.6667, 0.1667, 0.4395], ["Si", 0.8333, 0.5, 0.4395], ["Si", 0.0, 0.8333, 0.4395], ["Si", 0.0, 0.3333, 0.4395], ["C", 1.0, 0.5, 0.4257], ["C", 0.1667, 0.8333, 0.4257], ["C", 0.0, 0.0, 0.4257], ["C", 0.1667, 0.3333, 0.4257], ["C", 0.3333, 0.6667, 0.4257], ["C", 0.3333, 0.1667, 0.4257], ["C", 0.5, 0.5, 0.4257], ["C", 0.6667, 0.8333, 0.4257], ["C", 0.5, 1.0, 0.4257], ["C", 0.6667, 0.3333, 0.4257], ["C", 0.8333, 0.6667, 0.4257], ["C", 0.8333, 0.1667, 0.4257], ["Si", 1.0, 0.5, 0.3838], ["Si", 0.1667, 0.8333, 0.3838], ["Si", 0.0, 0.0, 0.3838], ["Si", 0.1667, 0.3333, 0.3838], ["Si", 0.3333, 0.6667, 0.3838], ["Si", 0.3333, 0.1667, 0.3838], ["Si", 0.5, 0.5, 0.3838], ["Si", 0.6667, 0.8333, 0.3838], ["Si", 0.5, 1.0, 0.3838], ["Si", 0.6667, 0.3333, 0.3838], ["Si", 0.8333, 0.6667, 0.3838], ["Si", 0.8333, 0.1667, 0.3838], ["C", 0.1667, 0.6667, 0.3698], ["C", 0.3333, 0.0, 0.3698], ["C", 0.1667, 0.1667, 0.3698], ["C", 0.3333, 0.5, 0.3698], ["C", 0.5, 0.8333, 0.3698], ["C", 0.5, 0.3333, 0.3698], ["C", 0.6667, 0.6667, 0.3698], ["C", 0.8333, 0.0, 0.3698], ["C", 0.6667, 0.1667, 0.3698], ["C", 0.8333, 0.5, 0.3698], ["C", 0.0, 0.8333, 0.3698], ["C", 0.0, 0.3333, 0.3698], ["H", 0.1667, 0.6667, 0.3461], ["H", 0.3333, 0.0, 0.3461], ["H", 0.1667, 0.1667, 0.3461], ["H", 0.3333, 0.5, 0.3461], ["H", 0.5, 0.8333, 0.3461], ["H", 0.5, 0.3333, 0.3461], ["H", 0.6667, 0.6667, 0.3461], ["H", 0.8333, 0.0, 0.3461], ["H", 0.6667, 0.1667, 0.3461], ["H", 0.8333, 0.5, 0.3461], ["H", 0.0, 0.8333, 0.3461], ["H", 0.0, 0.3333, 0.3461], ["Si", 0.0053, 0.5028, 0.0009], ["Si", 0.1659, 0.8388, 0.0014], ["Si", 0.0017, 0.9995, 0.9981], ["Si", 0.1673, 0.3284, 0.0002], ["Si", 0.3271, 0.6641, 0.0011], ["Si", 0.3313, 0.1702, 0.001], ["Si", 0.5015, 0.502, 0.9998], ["Si", 0.6605, 0.8304, 0.0017], ["Si", 0.4945, 0.9957, 0.0016], ["Si", 0.6677, 0.3298, 0.9997], ["Si", 0.8295, 0.668, 0.9982], ["Si", 0.8274, 0.1674, 0.999], ["C", 0.1665, 0.6702, 0.0151], ["C", 0.3343, 0.0046, 0.0146], ["C", 0.1643, 0.1646, 0.015], ["C", 0.3322, 0.4993, 0.0134], ["C", 0.4948, 0.8302, 0.0148], ["C", 0.5025, 0.3355, 0.0132], ["C", 0.665, 0.6666, 0.0143], ["C", 0.832, 0.0008, 0.0117], ["C", 0.6624, 0.1627, 0.0146], ["C", 0.8345, 0.5005, 0.0122], ["C", 0.9963, 0.8322, 0.0142], ["C", 0.9995, 0.3313, 0.0127], ["Si", 0.1664, 0.6675, 0.0563], ["Si", 0.3337, 0.0014, 0.0561], ["Si", 0.1657, 0.1657, 0.056], ["Si", 0.3333, 0.4999, 0.0556], ["Si", 0.4987, 0.8324, 0.0564], ["Si", 0.5008, 0.3338, 0.0555], ["Si", 0.6667, 0.6665, 0.0558], ["Si", 0.8338, 0.0005, 0.0549], ["Si", 0.6656, 0.1657, 0.056], ["Si", 0.8338, 0.5007, 0.055], ["Si", 0.9989, 0.8329, 0.0555], ["Si", 0.9998, 0.3323, 0.0553], ["C", 0.1667, 0.5, 0.0696], ["C", 0.3333, 0.8333, 0.0696], ["C", 0.1667, 1.0, 0.0696], ["C", 0.3333, 0.3333, 0.0696], ["C", 0.5, 0.6667, 0.0696], ["C", 0.5, 0.1667, 0.0696], ["C", 0.6667, 0.5, 0.0696], ["C", 0.8333, 0.8333, 0.0696], ["C", 0.6667, 1.0, 0.0696], ["C", 0.8333, 0.3333, 0.0696], ["C", 0.0, 0.6667, 0.0696], ["C", 0.0, 0.1667, 0.0696], ["Si", 0.1667, 0.5, 0.1115], ["Si", 0.3333, 0.8333, 0.1115], ["Si", 0.1667, 1.0, 0.1115], ["Si", 0.3333, 0.3333, 0.1115], ["Si", 0.5, 0.6667, 0.1115], ["Si", 0.5, 0.1667, 0.1115], ["Si", 0.6667, 0.5, 0.1115], ["Si", 0.8333, 0.8333, 0.1115], ["Si", 0.6667, 1.0, 0.1115], ["Si", 0.8333, 0.3333, 0.1115], ["Si", 0.0, 0.6667, 0.1115], ["Si", 0.0, 0.1667, 0.1115], ["C", 0.1667, 0.6667, 0.1255], ["C", 0.3333, 0.0, 0.1255], ["C", 0.1667, 0.1667, 0.1255], ["C", 0.3333, 0.5, 0.1255], ["C", 0.5, 0.8333, 0.1255], ["C", 0.5, 0.3333, 0.1255], ["C", 0.6667, 0.6667, 0.1255], ["C", 0.8333, 0.0, 0.1255], ["C", 0.6667, 0.1667, 0.1255], ["C", 0.8333, 0.5, 0.1255], ["C", 0.0, 0.8333, 0.1255], ["C", 0.0, 0.3333, 0.1255], ["Si", 0.1667, 0.6667, 0.1673], ["Si", 0.3333, 0.0, 0.1673], ["Si", 0.1667, 0.1667, 0.1673], ["Si", 0.3333, 0.5, 0.1673], ["Si", 0.5, 0.8333, 0.1673], ["Si", 0.5, 0.3333, 0.1673], ["Si", 0.6667, 0.6667, 0.1673], ["Si", 0.8333, 0.0, 0.1673], ["Si", 0.6667, 0.1667, 0.1673], ["Si", 0.8333, 0.5, 0.1673], ["Si", 0.0, 0.8333, 0.1673], ["Si", 0.0, 0.3333, 0.1673], ["C", 1.0, 0.5, 0.1811], ["C", 0.1667, 0.8333, 0.1811], ["C", 0.0, 0.0, 0.1811], ["C", 0.1667, 0.3333, 0.1811], ["C", 0.3333, 0.6667, 0.1811], ["C", 0.3333, 0.1667, 0.1811], ["C", 0.5, 0.5, 0.1811], ["C", 0.6667, 0.8333, 0.1811], ["C", 0.5, 1.0, 0.1811], ["C", 0.6667, 0.3333, 0.1811], ["C", 0.8333, 0.6667, 0.1811], ["C", 0.8333, 0.1667, 0.1811], ["Si", 1.0, 0.5, 0.223], ["Si", 0.1667, 0.8333, 0.223], ["Si", 0.0, 0.0, 0.223], ["Si", 0.1667, 0.3333, 0.223], ["Si", 0.3333, 0.6667, 0.223], ["Si", 0.3333, 0.1667, 0.223], ["Si", 0.5, 0.5, 0.223], ["Si", 0.6667, 0.8333, 0.223], ["Si", 0.5, 1.0, 0.223], ["Si", 0.6667, 0.3333, 0.223], ["Si", 0.8333, 0.6667, 0.223], ["Si", 0.8333, 0.1667, 0.223], ["C", 0.1667, 0.6667, 0.237], ["C", 0.3333, 0.0, 0.237], ["C", 0.1667, 0.1667, 0.237], ["C", 0.3333, 0.5, 0.237], ["C", 0.5, 0.8333, 0.237], ["C", 0.5, 0.3333, 0.237], ["C", 0.6667, 0.6667, 0.237], ["C", 0.8333, 0.0, 0.237], ["C", 0.6667, 0.1667, 0.237], ["C", 0.8333, 0.5, 0.237], ["C", 0.0, 0.8333, 0.237], ["C", 0.0, 0.3333, 0.237], ["H", 0.1667, 0.6667, 0.2607], ["H", 0.3333, 0.0, 0.2607], ["H", 0.1667, 0.1667, 0.2607], ["H", 0.3333, 0.5, 0.2607], ["H", 0.5, 0.8333, 0.2607], ["H", 0.5, 0.3333, 0.2607], ["H", 0.6667, 0.6667, 0.2607], ["H", 0.8333, 0.0, 0.2607], ["H", 0.6667, 0.1667, 0.2607], ["H", 0.8333, 0.5, 0.2607], ["H", 0.0, 0.8333, 0.2607], ["H", 0.0, 0.3333, 0.2607], ["N", 0.8111, 0.6795, 0.9608], ["Be", 0.2443, 0.7758, 0.8925], ["B", 0.7102, 0.6024, 0.8364], ["O", 0.6294, 0.8134, 0.9654], ["B", 0.3224, 0.0424, 0.8969], ["O", 0.2664, 0.2606, 0.7337], ["O", 0.1892, 0.2143, 0.6824], ["Be", 0.4033, 0.0792, 0.6673], ["N", 0.1753, 0.4465, 0.6884], ["O", 0.5338, 0.0333, 0.7357], ["O", 0.0423, 0.5158, 0.965], ["Be", 0.974, 0.5837, 0.704], ["B", 0.6489, 0.263, 0.7649], ["O", 0.7967, 0.8415, 0.7607], ["O", 0.9598, 0.4958, 0.8408], ["O", 0.7103, 0.3052, 0.8346], ["O", 0.2861, 0.7319, 0.6968], ["O", 0.2535, 0.1314, 0.7859], ["B", 0.5915, 0.7646, 0.6665], ["N", 0.2576, 0.8867, 0.7941], ["B", 0.7174, 0.9437, 0.9098], ["Be", 0.5174, 0.8091, 0.794], ["O", 0.5926, 0.0945, 0.8743], ["O", 0.8289, 0.1127, 0.812], ["O", 0.105, 0.8205, 0.7465], ["O", 0.3717, 0.7978, 0.872], ["B", 0.1017, 0.5322, 0.8318], ["B", 0.7626, 0.7596, 0.7362], ["N", 0.3364, 0.9396, 0.911], ["O", 0.3047, 0.6614, 0.9637], ["Be", 0.7161, 0.7521, 0.9467], ["Be", 0.5276, 0.6897, 0.7536], ["N", 0.1756, 0.8615, 0.964], ["N", 0.0603, 0.7454, 0.6887], ["Be", 0.5611, 0.5733, 0.7017], ["O", 0.0728, 0.6918, 0.8821], ["O", 0.6761, 0.3109, 0.9639], ["B", 0.9532, 0.8152, 0.8134], ["Be", 0.5722, 0.4208, 0.6597], ["B", 0.9625, 0.1554, 0.8248], ["O", 0.2862, 0.6299, 0.6433], ["Be", 0.8325, 0.4353, 0.6591], ["Be", 0.6515, 0.0296, 0.6569], ["B", 0.9302, 0.0996, 0.8817], ["B", 0.9009, 0.6869, 0.9372], ["O", 0.1827, 0.0818, 0.8361], ["O", 0.6188, 0.6459, 0.7335], ["B", 0.3144, 0.1145, 0.8484], ["O", 0.3268, 0.1913, 0.9647], ["O", 0.7536, 0.2363, 0.7782], ["B", 0.1691, 0.6035, 0.951], ["B", 0.0758, 0.9016, 0.9522], ["N", 0.7976, 0.0741, 0.8945], ["Be", 0.9532, 0.6392, 0.8552], ["O", 0.4634, 0.7913, 0.7546], ["Be", 0.1936, 0.3594, 0.8046], ["B", 0.1343, 0.0847, 0.8053], ["Be", 0.8577, 0.3807, 0.7265], ["O", 0.8625, 0.7926, 0.7141], ["O", 0.8177, 0.1421, 0.6432], ["O", 0.4249, 0.1245, 0.8317], ["B", 0.4914, 0.4703, 0.9339], ["Be", 0.7265, 0.7607, 0.7884], ["O", 0.308, 0.96, 0.689], ["O", 0.8851, 0.6809, 0.6446], ["N", 0.0258, 0.0319, 0.6442], ["O", 0.5708, 0.896, 0.9157], ["O", 0.1343, 0.4339, 0.823], ["B", 0.5395, 0.9387, 0.7541], ["O", 0.0801, 0.1902, 0.8039], ["Be", 0.8739, 0.0267, 0.6568], ["Be", 0.3293, 0.9307, 0.9471], ["O", 0.4751, 0.9643, 0.9646], ["Be", 0.9513, 0.956, 0.9249], ["B", 0.0332, 0.6229, 0.9083], ["B", 0.025, 0.7505, 0.6578], ["B", 0.7367, 0.1765, 0.8909], ["B", 0.7295, 0.2353, 0.9478], ["O", 0.656, 0.0526, 0.6919], ["O", 0.9059, 0.2656, 0.7194], ["O", 0.3385, 0.4072, 0.7881], ["B", 0.1901, 0.1652, 0.7131], ["O", 0.5095, 0.0251, 0.6436], ["O", 0.8787, 0.0374, 0.6909], ["N", 0.2095, 0.6865, 0.8306], ["N", 0.7876, 0.606, 0.8618], ["O", 0.0025, 0.8257, 0.925], ["O", 0.8018, 0.7219, 0.8133], ["O", 0.0161, 0.5186, 0.7292], ["B", 0.7424, 0.1179, 0.7907], ["N", 0.0191, 0.9906, 0.9607], ["O", 0.7039, 0.3495, 0.7399], ["O", 0.9045, 0.5744, 0.9229], ["O", 0.019, 0.0572, 0.8974], ["N", 0.3095, 0.1412, 0.6452], ["O", 0.6792, 0.3691, 0.6429], ["N", 0.6798, 0.8696, 0.6468], ["B", 0.5634, 0.0862, 0.7068], ["B", 0.1709, 0.1122, 0.6549], ["O", 0.0959, 0.0188, 0.7149], ["B", 0.8317, 0.3604, 0.8504], ["O", 0.6998, 0.2175, 0.9192], ["O", 0.1904, 0.3198, 0.9641], ["O", 0.5164, 0.2145, 0.7759], ["B", 0.181, 0.3373, 0.6727], ["Be", 0.1385, 0.4959, 0.6553], ["O", 0.0067, 0.9429, 0.8007], ["Be", 0.388, 0.1117, 0.7954], ["O", 0.9862, 0.4799, 0.6428], ["Be", 0.8196, 0.1288, 0.7026], ["N", 0.5031, 0.6686, 0.6852], ["O", 0.8043, 0.1759, 0.9629], ["O", 0.538, 0.1892, 0.6953], ["B", 0.1735, 0.7822, 0.8162], ["O", 0.8461, 0.3095, 0.8767], ["Be", 0.6905, 0.5614, 0.8894], ["O", 0.1601, 0.3429, 0.6421], ["Be", 0.3303, 0.6323, 0.6826], ["O", 0.1594, 0.6328, 0.9212], ["O", 0.4969, 0.4806, 0.6416], ["Be", 0.1211, 0.1127, 0.8681], ["O", 0.8251, 0.4465, 0.6924], ["O", 0.598, 0.5523, 0.9145], ["O", 0.3607, 0.3539, 0.9264], ["N", 0.9983, 0.1534, 0.8542], ["Be", 0.5785, 0.174, 0.847], ["O", 0.0326, 0.7583, 0.8261], ["Be", 0.9369, 0.9575, 0.7061], ["Be", 0.481, 0.5235, 0.8031], ["O", 0.5583, 0.6809, 0.7878], ["O", 0.6255, 0.9807, 0.7808], ["O", 0.5089, 0.5117, 0.9636], ["B", 0.1843, 0.8585, 0.7688], ["B", 0.2852, 0.2826, 0.9516], ["Be", 0.3034, 0.2714, 0.7669], ["Be", 0.0451, 0.8427, 0.7168], ["Be", 0.4893, 0.9455, 0.891], ["B", 0.3597, 0.7621, 0.8421], ["O", 0.5717, 0.5209, 0.8285], ["O", 0.581, 0.4484, 0.693], ["O", 0.145, 0.8168, 0.6401], ["O", 0.7776, 0.8629, 0.9202], ["B", 0.2302, 0.8149, 0.6909], ["N", 0.3023, 0.1299, 0.8795], ["Be", 0.6449, 0.3575, 0.7065], ["Be", 0.0579, 0.4117, 0.7148], ["Be", 0.5447, 0.8793, 0.9492], ["O", 0.4759, 0.8098, 0.8254]]}, "definitions": "The barrier for holes is the channel's valence edge less the insulator's, and that for electrons is the insulator's conduction edge less the channel's. By our own rule, the glass's valence edge passes over one filled level for every 20 anions, which in oxides usually puts it 0.2 to 0.7 eV under the highest, and with nitrogen can put it further. Its conduction edge passes over up to as many empty levels that are spread over fewer than ten atoms.", "run_times": ["r²SCAN and HSE06 on the channel's crystal (8 atoms): 8 s on 16 vCPUs (Intel Xeon).", "melt, quench and vibrations of the glass with PET-MAD, 6 runs (145 atoms): 2,279 to 2,402 s each on 4 vCPUs (AMD EPYC, Intel Xeon).", "r²SCAN relaxation of the glass in the DFT code, 6 runs (145 atoms): 237 to 448 s each on 16 vCPUs (Intel Xeon).", "levels of the glass in the DFT code, once with HSE06 and twice with dielectric-dependent PBE0, 6 runs (145 atoms): 210 to 900 s each on 16 vCPUs (Intel Xeon).", "melt and quench of the insulator on the channel with PET-MAD, 10 runs (316 atoms): 1,081 to 1,471 s each on 16 vCPUs (AMD EPYC, Intel Xeon).", "r²SCAN relaxation of the stack in the DFT code, 10 runs (412 atoms): 221 to 407 s each on 16 vCPUs (Intel Xeon)."]}